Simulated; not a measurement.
{"formula": "BaY2MgO5", "space_group": "Immm", "property": "electronic permittivity and Born charges", "method": {"name": "HSE06 perturbation theory, with the ions held, on the structure from r²SCAN", "program": "dft", "known_error": "In our tests of HSE06 on 19 crystals without moments, the electronic permittivity was typically 2% from the measured one, and at worst 35% too low."}, "notes": ["The indices and the reflectance, at normal incidence, hold well below the gap and above the vibrations, and the polarisability is by Clausius and Mossotti's relation. A single permittivity is a mean over directions, and the single index and the reflectance follow from the mean electronic permittivity. The principal indices are listed lowest first, and the birefringence is their spread.", "Tensors have x along a and y in the plane of a and b, and a Born tensor is that of the atom at its site's listed position, with a row for each direction of the field. An element's sites are numbered in the structure's order.", "The structure's stability wasn't tested in HSE06.", "The remaining notes are on the crystal's structure and ground state.", "The gap in r²SCAN is typically 20 to 30% too narrow, by our tests."], "structure": {"cell": {"a": 3.769, "b": 5.78, "c": 11.361}, "sites": [["Ba", "2a", 0, 0, 0], ["Y", "4j", 0.5, 0, 0.2953], ["Mg", "2c", 0.5, 0.5, 0], ["O", "2d", 0.5, 0, 0.5], ["O", "8l", 0, 0.2398, 0.3514]], "relaxed_in": "r²SCAN", "starting_structure": "a calculated one, made by putting other elements into a structure from the Materials Project or the Crystallography Open Database and relaxing it with the learned potential PET-OMat"}, "values": {"electronic_permittivity": 3.8, "refractive_index": 1.95, "principal_refractive_indices": [1.939, 1.949, 1.962], "birefringence": 0.023, "reflectance_below_the_gap": 0.104, "electronic_polarisability_Å3_per_formula_unit": 14.3, "electronic_permittivity_tensor": [[3.76, 0, 0], [0, 3.85, 0], [0, 0, 3.8]], "born_charges_e": [{"site": "Ba", "mean": 2.81, "tensor": [[2.74, 0, 0], [0, 3.06, 0], [0, 0, 2.62]]}, {"site": "Y", "mean": 3.56, "tensor": [[3.47, 0, 0], [0, 3.59, 0], [0, 0, 3.62]]}, {"site": "Mg", "mean": 2.0, "tensor": [[1.82, 0, 0], [0, 1.89, 0], [0, 0, 2.29]]}, {"site": "O1", "mean": -2.33, "tensor": [[-1.93, 0, 0], [0, -2.06, 0], [0, 0, -2.99]]}, {"site": "O2", "mean": -2.4, "tensor": [[-2.39, 0, 0], [0, -2.52, 0.18], [0, 0.25, -2.29]]}]}, "ground_state": {"method": "r²SCAN", "program": "dft", "energy_above_hull_meV_per_atom": 21, "magnetic_order": "none"}, "run_times": {"this_property": ["HSE06 single point (9 atoms, 24 k-points): 8 s on 16 vCPUs (AMD EPYC).", "HSE06 DFPT permittivity and Born charges with their ground state (9 atoms, 24 k-points, 96-point k-mesh for the field's response in a reduced basis, 320-point k-mesh for the sum of the electric susceptibility, 32-point k-mesh for the exact exchange in that response): 12 min on 32 vCPUs (AMD EPYC).", "Together these used 6.2 vCPU-hours."]}}